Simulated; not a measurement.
{"formula": "Sr3MoO6", "space_group": "P2_1/c", "property": "point defect", "of": {"defect": "F on O's site", "site": ["O", "4e", 0.3989, 0.2369, 0.0646]}, "method": {"name": "r²SCAN supercell at one k-point, searched from several starting structures in PBEsol, corrected for its size, and set against HSE06's band edges", "program": "VASP 6.6.1, with our DFT code for the band edges and the permittivity, and pydefect 0.10.1 for the correction", "known_error": "Twenty donors' levels were 0.15 eV from measured ones on average, but the seven deeper than 0.1 eV were 0.4 off and the worst 1.4; formation energies were 0.5 eV off for Schottky and Frenkel pairs, nearly all in halides, and a like calculation of neutral oxygen vacancies was 0.8 eV off."}, "notes": ["Charges from +1 to −1 were calculated, in a supercell of 80 atoms whose images lie 11.6 Å apart. There, at one mean-value k-point, away from Γ, VASP relaxed eleven defect structures with PBEsol, and then, with r²SCAN, the best at each charge that the defect held. A relaxation stops, often at its first step in the second functional, once it is predicted to gain under 4 meV more in the first or 8 meV in the second, and that gain is counted. One that runs out of steps may have up to 50 meV left. The size correction (after Kumagai and Oba) uses a static permittivity of 21 to 29 by axis. Of two sites it is on the one that is lowest at a charge of +1, by 0.03 eV in PBEsol. Its other charges were started only there, and on another site its levels may differ.", "Only the nearest neighbours are listed, so longer bonds may be left out. In such a compound of Mo, HSE06's gap may be too wide as well as too narrow, and the levels' depths err with it. The edges' error also passes into the formation energies of charged states, and of those with a shallow or localised carrier.", "The remaining notes are on the crystal's structure and ground state.", "The gap in r²SCAN is typically 20 to 30% too narrow, by our tests."], "values": {"host_band_gap_eV": 3.69, "stable_charges": [1, 0], "further_charges_may_be_stable": true, "transition_levels": [{"charges": "+1/0", "above_valence_band_eV": 2.93, "below_conduction_band_eV": 0.77, "kind": "electron localised at the defect"}], "formation_energy_with_fermi_level_at_valence_band_top_eV": {"+1": -2.85, "0": 0.07}, "formation_energy_with_fermi_level_in_mid_gap_eV": -1.01, "growth_for_these_energies": {"favours_the_defect": "most", "chemical_potentials_from_elements_at_0_K_eV": {"F": -5.06, "O": -3.39}, "in_equilibrium_with": ["solid SrF₂ from the Materials Project", "solid Sr₂MoO₄ from the Materials Project"]}, "unpaired_electrons": {"+1": 0, "0": 1}, "capture_of_a_carrier": {"charge_before": 0, "captures": "hole", "zero_phonon_line_eV": 2.93, "relaxation_energy_eV": 0.92, "mean_phonon_energy_meV": 77, "huang_rhys_factor": 11.9, "classical_barrier_to_nonradiative_capture_eV": 1.1, "emission_peak_if_radiative_eV": 2.01, "emission_width_at_300_K_eV": 0.66}}, "structure": {"cell": {"a": 5.809, "b": 6.07, "c": 10.154, "beta": 124.84}, "sites": [["Sr", "2a", 0, 0, 0], ["Sr", "4e", 0.2598, 0.0532, 0.7453], ["Mo", "2d", 0.5, 0, 0.5], ["O", "4e", 0.1805, 0.0465, 0.2828], ["O", "4e", 0.2752, 0.6727, 0.0449], ["O", "4e", 0.3989, 0.2369, 0.0646]], "relaxed_in": "r²SCAN", "starting_structure": "a calculated one from the Alexandria database"}, "ground_state": {"method": "r²SCAN", "program": "our DFT code", "energy_above_hull_meV_per_atom": 13, "magnetic_order": "none"}, "notes_on_the_results": {"notes": ["Aligned by the mean electrostatic potential, HSE06's valence-band top lies 0.73 eV below r²SCAN's, and its conduction-band bottom 0.26 eV above r²SCAN's, whose gap is 2.70 eV with the supercell's settings. Unless it is said below, a deep level stays put while those edges move, so its depth changes by that edge's shift.", "At the level (+1/0) the electron is localised on a single Mo (one with 1 F and 5 O neighbours). Its energy is taken from the orbital that it fills, in the distorted cell with that orbital empty, since r²SCAN would spread it out, and moves with the conduction-band bottom from r²SCAN to HSE06. It isn't known whether the defect can turn negative, since no starting structure put a second electron into the first one's distortion.", "At a charge of +1, it has 1 Mo at 2.37 Å, 4 Sr at 2.42 to 3.16 Å and 4 O at 2.76 to 2.80 Å, where O had 1 Mo at 1.94 Å, 4 Sr at 2.48 to 3.07 Å and 4 O at 2.72 to 2.75 Å. At a charge of 0 the defect has the localised electron. 72% of its orbital is on one Mo, with 6% on one O nearby. The Mo's 5 bonds to O, of 1.80 to 1.89 Å, lengthen by between 0.00 and 0.07 Å, and its bond to F, of 2.37 Å, lengthens by 0.05 Å.", "At a charge of 0 the defect can capture a hole from the valence-band top, which frees 2.93 eV. The atoms then move, by 2.0 amu^½ Å in mass-weighted distance, and give 0.92 eV to phonons, so the emission peaks at 2.01 eV. Of that relaxation, 0.35 eV is the correction for the cell's size, mostly for the ions' polarisation beyond it. The motion and its forces are only those within the cell. By the forces that set off that motion, the phonons' mean energy is 77 meV, and so the Huang–Rhys factor is 12. That makes the band 0.63 eV wide at half its height in the cold, and 0.66 eV at 300 K. The two states' parabolas cross 1.1 eV up, which is the classical barrier to capture without light. Any error in HSE06's gap passes into these energies. Stiff modes rule the phonons' mean energy, so the Huang–Rhys factor is a lower bound. The hole is taken from its band's edge, though by this method it first traps itself in this crystal, by 1.46 eV, which would lower the zero-phonon line by as much. In our tests in GaN, this method's emission peaks were 0.15 to 0.9 eV too low.", "It didn't settle on every site, so a lower one may have been missed. At a charge of −1 the extra electrons spread widely from each of the search's usual starting structures that settled in PBEsol, whose conduction band lies too low. So three distorted starting structures were relaxed again at a k-point where that band lies 0.10 eV higher. None gave a settled structure with those electrons localised in the gap. A DX centre isn't ruled out.", "By this method an electron also traps itself in the perfect crystal, by 0.37 eV, so no more than the rest of its depth binds it to the defect.", "F₂ and O₂ are taken as no richer than at 1000 K and 1 bar, and all else is at 0 K. With the Fermi level less than 2.85 eV above the valence-band top its energy is below zero, so it would form until it had pushed the Fermi level back.", "The remaining notes are on the crystal's structure and ground state.", "The crystal lies 13 meV per atom above another structure of this formula, one built by analogy with a form of Sr₃WO₆, in space group P1."]}, "run_times": {"this_property": ["Our DFT code, r²SCAN single point (20 atoms, 36 k-points): 10 s on 4 vCPUs (AMD EPYC).", "Our DFT code, HSE06 single point with band energies (20 atoms, 36 k-points, bands at 5 k-points): 2.2 min on 16 vCPUs (AMD EPYC).", "Our DFT code, r²SCAN single point with band energies (20 atoms, 64 k-points, bands at 4 k-points): 16 s on 4 vCPUs (AMD EPYC).", "Our DFT code, r²SCAN DFPT Γ-point phonons, permittivity and Born charges with their ground state (20 atoms, 60 k-points, further k-points of its own for the field's response): 72 s on 16 vCPUs (AMD EPYC).", "pydefect, finite-size charge corrections, 13 runs: 2 to 3 s each on 4 vCPUs (AMD EPYC), summing to 37 s.", "Its runs, timed or not, include those on the perfect crystal, and any on an element, but not those behind its hull of competing phases."]}}